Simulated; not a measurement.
{"formula": "CsSr2Br5", "space_group": "Immm", "property": "band gap", "method": {"name": "HSE06, without phonons or spin–orbit coupling, but for the values that name the coupling", "program": "dft"}, "values": {"band_gap_eV": 5.15, "gap_type": "direct", "valence_top_at": "Γ", "conduction_bottom_at": "Γ", "least_direct_gap_eV": 5.15, "band_gap_with_spin_orbit_eV": 5.06}, "structure": {"cell": {"a": 4.606, "b": 7.687, "c": 16.035}, "sites": [["Cs", "2a", 0, 0, 0], ["Sr", "4j", 0.5, 0, 0.3141], ["Br", "2d", 0.5, 0, 0.5], ["Br", "8l", 0, 0.2628, 0.3454]], "relaxed_in": "r²SCAN+rVV10", "starting_structure": "a calculated one from the Alexandria database"}, "ground_state": {"method": "r²SCAN+rVV10", "program": "dft", "energy_above_hull_meV_per_atom": 28, "band_gap_eV": 4.52, "magnetic_order": "none"}, "notes_on_the_results": {"notes": ["The gap with spin–orbit coupling is HSE06's, less the 0.09 eV that the coupling takes from the gap in r²SCAN on this structure.", "The remaining notes are on the crystal's structure and ground state.", "The crystal lies 28 meV per atom above another structure of this formula, one built by analogy with a form of Sr₂InBr₅, in space group P2_1/c."], "on_the_method": {"known_error": "In our tests on ten ionic halides to which it gave 4 to 6 eV, HSE06 was 1.1 to 2.6 eV narrower than the measured band gap."}}, "run_times": {"this_property": ["HSE06 single point with band energies, 2 runs (8 atoms, 32 k-points): 6 s (bands at 1 k-point) and 11 s (bands at 3 k-points) on 16 vCPUs (AMD EPYC).", "r²SCAN single point, 2 runs (8 atoms): 5 s (45 k-points) and 8 s (135 k-points) on 4 vCPUs (AMD EPYC).", "r²SCAN single point with band energies, 2 runs (8 atoms, 45 k-points): 7 s (bands at 15 k-points) and 10 s (bands at 42 k-points) on 4 vCPUs (AMD EPYC).", "r²SCAN+SOC single point with band energies (8 atoms, 45 k-points, with a search for the band edges over many further k-points): 10 s on 16 vCPUs (AMD EPYC).", "Together these used 9.2 vCPU-minutes.", "Of these, the runs added for a study of the band edges with spin–orbit coupling (methods run: r²SCAN, r²SCAN+SOC) used 4.7 vCPU-minutes.", "A calculation may also rest on runs that weren't added for it."]}}